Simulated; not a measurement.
{"formula": "TiNi2Zn", "space_group": "Fm-3m", "property": "plasma frequency and Fermi velocity", "method": {"name": "r²SCAN", "program": "The DFT code and BoltzTraP2 26.3.1", "known_error": "In our tests on 28 metals, its plasma frequencies missed the measured ones by 13% in the median and were mostly too high, most of all in the magnets Fe and FeSn, at 1.7 and 2.6 times the measured."}, "notes": ["BoltzTraP2 interpolated the bands from 328 irreducible k-points. The sums over the Fermi surface are at 300 K, without spin–orbit coupling. The plasma frequency is Drude's, unscreened. All electrons are taken to have one mean free path λ, which isn't calculated. Correlations that make electrons heavier are left out."], "structure": {"cell": {"a": 5.812}, "sites": [["Ti", "4a", 0, 0, 0], ["Ni", "8c", 0.25, 0.25, 0.25], ["Zn", "4b", 0.5, 0.5, 0.5]], "relaxed_in": "r²SCAN", "starting_structure": "a calculated one from the Open Quantum Materials Database"}, "values": {"plasma_frequency_eV": 4.67, "rms_fermi_velocity_1e5_m_per_s": 3.94, "resistivity_times_mean_free_path_1e-16_ohm_m2": 9.08}, "ground_state": {"method": "r²SCAN", "program": "dft", "energy_above_hull_meV_per_atom": 0, "magnetic_order": "none"}, "notes_on_the_results": {"notes": ["On their own k-mesh, these sums have 0.66 states per eV and atom at the Fermi level."]}, "run_times": {"this_property": ["r²SCAN single point with band energies, 5 runs (4 atoms, 1,024 k-points): from 6 s (bands at 56 k-points) to 8 s (bands at 145 k-points) on 4 vCPUs (AMD EPYC), summing to 33 s.", "BoltzTraP2, band interpolation and Boltzmann transport, 3 runs (4 atoms, 4 bands): from 6 s (56 irreducible k-points) to 9 s (328 irreducible k-points) on 4 vCPUs (AMD EPYC), summing to 22 s.", "Together these used 3.7 vCPU-minutes."]}}